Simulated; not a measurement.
{"subject": "A step of wet etching: the Ge–H bond of Ge(GeH₃)₃–H, attacked in water by HF₂⁻ with NH₄⁺, with 3 further water molecules", "context": "The cluster is a free molecule that stands for one site of germanium, with no lattice to hold it. The etchant is met in buffered HF. Clusters and etchants are crossed systematically, so this needn't be a workable etch, and one step's rate isn't a film's etch rate.", "cluster_smiles": "[GeH3][Ge:1]([GeH3])([GeH3])[H:2]", "etchant_smiles": "[F-:3].F.[NH4+]", "numbered_atoms": "1 is the centre, 2 leaves it, and 3 or an atom like it attacks. Protons on N, O, S and halogens are free to move, so the names are of the starting forms.", "total_charge": 0, "method": {"search": "A learned potential (OrbMol-v2), with a correction for the solvent that we fitted to DFT, searched at random for the complexes, intermediates and saddles, with protons passing directly or by way of the other molecules. It kept only paths on which the named etchant breaks the named bond, though a water may bind the centre too, and which leave the cluster's other bonds whole. So an attack by another of the molecules, on another bond or on a capping group may be faster. Most of that search ran on a quicker network that we taught to copy the potential, which then refined the lowest. All structures are closed shells, so no path by way of radicals, or of the solid's own electrons and holes, was searched.", "structures_and_vibrations": "B3LYP-D4 in PySCF, in a C-PCM continuum of water with SMD's radii (but at least 2 Å for metals), then converged the lowest candidates, followed each saddle downhill to both its ends by relaxations in short steps, and gave the vibrations, by differences of its forces. Its basis is def2-SVP on H to F, and def2-TZVP on heavier atoms without the main groups' f functions, with diffuse functions on N, chalcogens and halogens. Every structure, vibration and energy here is from DFT or beyond. ", "energies": "Final energies are single points by PySCF, in the def2-TZVPD basis with density fitting, in SMD's continuum of water at 25 °C, with SMD18's radii for Br and I and at least 2 Å for each metal. Elements past Kr have def2's scalar-relativistic core potentials, and there is no other relativity, no spin–orbit coupling and no counterpoise correction. The second continuum is C-PCM, with 1.2 times the van der Waals radii (1.32 Å for H, and at least 2.4 Å for metals) and no surface tensions. The values in a vacuum are on the same structures. There most ions with two or more negative charges don't bind their last electrons, which only the basis holds in. CCSD(T) is a composite estimate of its basis limit in a vacuum, with ωB97M-V's solvation energy added: Hartree–Fock in quadruple zeta, MP2's correlation extrapolated from triple and quadruple zeta (both by PySCF), and Psi4's DLPNO-CCSD(T) less its local MP2 in triple zeta, with its normal cut-offs, but for a tight one on pairs and looser ones on triples. The bases are jun-cc-pV(n+d)Z for H, B to F and Al to Cl, cc-pwCVnZ for the d block, and aug-cc-pwCVnZ less its highest diffuse shell for the heavier p block, with core potentials from Cu on. The d block's outer cores and the heavier p block's d shells are correlated, and other cores are frozen. On 14 small reactions of ours, the local approximation was 0.014 eV (0.6% of their mean size) from canonical CCSD(T) on average, and at most 0.04 eV (3%), and bound every complex a little too weakly.", "charges_and_bond_orders": "Charges, Wiberg's bond orders (both in intrinsic atomic orbitals) and frontier levels are ωB97M-V's in SMD. Atoms are numbered by their lines in that point's own structure, and angles are in degrees.", "free_energies": "A free energy adds to each method's energy the zero-point and thermal terms of a rigid rotor and harmonic oscillator, with Grimme's free-rotor entropy for soft modes, at 1 mol/L. Each state is the lowest arrangement that was found for it, with no symmetry number or entropy of conformers, so values are for one bond. Changes of conformer and of hydrogen bonds, the moves of protons away from an intermediate's centre or within the reactants' and products' complexes, and a metal's uptake of water are all taken to be fast.", "barriers_and_rates": "The barrier is the largest rise in free energy along the path, from the separate reactants, their complex, or any intermediate that is reached before that rise's top. B3LYP-D4, with estimated thermal terms, judges which minima off the path are so reached. But where such a minimum seemed deep enough to raise the barrier, and its way in lay within about 30 kJ/mol of that top, ωB97M-V at 25 °C settles it for all methods. Every method's barrier is along the path that is lowest by ωB97M-V, which needn't be its own lowest. Rates are Eyring's, with no tunnelling or recrossing. The continuum is that of pure water at 25 °C at every temperature, which is a rough stand-in for a hot or concentrated bath, and its own entropy is counted in the energy. Bringing molecules together costs a gas's entropy here, so a barrier from the separate reactants probably grows too fast with temperature, by roughly 15 kJ/mol in 100 K, and these rates give no reliable activation energy."}, "known_errors": "These calculations missed their check against measurements, in every method. On 31 measured rates of molecules in water, ωB97M-V's barriers are 13 kJ/mol (17%) off on average, which is over a hundredfold in rate. It orders 49 of 53 clearly different pairs of molecules' rates rightly, but its differences are about as far off as the measured ones are large. Against 19 etch rates of Si, Ge and their compounds, each taken as one site's barrier, it's 27 kJ/mol (30%) off, and orders only 16 of 21 clear pairs rightly, so it doesn't predict selectivities. Its 22 activation energies are 30 kJ/mol (51%) too low on average. No molecule tested an oxidation, fluoride's attack on Si, or any bond of Si or Ge but Si–O, and nothing tested HfO₂, ZrO₂, a low-k film or any III–V compound but AlN. For bonds of Ge, ωB97M-V rightly makes SiGe slower than Si in TMAH, but with a barrier 40 kJ/mol (46%) too high. That of Ge in H₂O₂ is 57 (83%) too high, which wrongly makes it slower than Si there, though it really etches far faster. In our own tests, three new searches in place of the one, with an earlier and less thorough way of following them up, moved 102 barriers by 4 kJ/mol (6%) on average, 13 of them by over 10, and by at most 26. Converging and vibrating the structures again in a triple-zeta basis on every atom moved 21 smaller cases' barriers by 1.2 kJ/mol (1.4%) on average, and by at most 4. The forces leave out the grid's response. Adding it, on a finer grid, moved 34 structures' free energies by 0.3 kJ/mol on average (0.4% of a typical barrier), and by at most 3.", "separate_reactants": {"about": "The zero of every level is the cluster alone at 1 mol/L, and the etchant together with its waters at 1 mol/L, each in the continuum. That leaves out the coming together of HF₂⁻ and NH₄⁺ from a dilute bath, whose free energy is +11 kJ/mol by ωB97M-V at 1 mol/L, from three waters round each.", "cluster": {"centre": "Ge2", "centre's_charge": 0.02, "centre's_neighbours": [{"atoms": "Ge2–H8", "group": "H, which leaves", "length_ang": 1.548, "bond_order": 0.96, "charge": -0.07}, {"atoms": "Ge2–Ge1", "group": "GeH₃", "length_ang": 2.437, "bond_order": 0.99, "charge": 0.28, "angle_from_the_leaving_atom": 109}, {"atoms": "Ge2–Ge3", "group": "GeH₃", "length_ang": 2.438, "bond_order": 0.99, "charge": 0.28, "angle_from_the_leaving_atom": 109}, {"atoms": "Ge2–Ge4", "group": "GeH₃", "length_ang": 2.438, "bond_order": 0.99, "charge": 0.28, "angle_from_the_leaving_atom": 109}], "highest_filled_eV": -9.278, "lowest_empty_eV": 1.232}, "etchant_with_its_waters": {"molecules": "HF₂⁻ + NH₄⁺ + 3 H₂O", "highest_filled_eV": -11.541}}, "mechanism": "direct: no adduct of the new group was found to lie on the path", "lowest_path_found": [{"point": "the reactants' complex", "molecules": "Ge₄H₁₀ + HF₂⁻ + NH₄⁺ + 3 H₂O", "free_energy_at_25_C_kJ_per_mol": {"ωB97M-V": 17.8, "PBE0-D3(BJ)": 18.2, "r²SCAN-D4": 18.9, "LC-ωPBE-D3(BJ)": 14.9, "ωB97M-V in C-PCM": 40.9}, "energy_without_thermal_terms_by_ωB97M-V_kJ_per_mol": -36.5, "centre": "Ge2", "centre's_charge": 0.01, "centre's_neighbours": [{"atoms": "Ge2–H5", "group": "H, which leaves", "length_ang": 1.539, "bond_order": 0.96, "charge": -0.07}, {"atoms": "Ge2–Ge1", "group": "GeH₃", "length_ang": 2.436, "bond_order": 0.99, "charge": 0.27, "angle_from_the_leaving_atom": 109}, {"atoms": "Ge2–Ge3", "group": "GeH₃", "length_ang": 2.436, "bond_order": 0.99, "charge": 0.28, "angle_from_the_leaving_atom": 108}, {"atoms": "Ge2–Ge4", "group": "GeH₃", "length_ang": 2.435, "bond_order": 0.99, "charge": 0.28, "angle_from_the_leaving_atom": 108}], "imaginary_modes_counted_as_real_per_cm": ["16i"]}, {"point": "saddle 1", "what": "Between the two ends of its descents, Ge2–F6 forms, Ge2–H5 breaks and H21 moves from F7 to H5.", "unstable_mode_per_cm": "521i", "that_mode_mostly_changes": ["F7–H21", "H5–H21"], "free_energy_at_25_C_kJ_per_mol": {"ωB97M-V": 132.8, "PBE0-D3(BJ)": 132.7, "r²SCAN-D4": 121.2, "LC-ωPBE-D3(BJ)": 135.9, "ωB97M-V in C-PCM": 147.2}, "energy_without_thermal_terms_by_ωB97M-V_kJ_per_mol": 83.0, "centre": "Ge2", "centre's_charge": 0.3, "centre's_neighbours": [{"atoms": "Ge2–H5", "group": "H₂, which leaves", "length_ang": 1.941, "bond_order": 0.34, "charge": -0.23}, {"atoms": "Ge2–Ge1", "group": "GeH₃", "length_ang": 2.442, "bond_order": 0.97, "charge": 0.3, "angle_from_the_leaving_atom": 84}, {"atoms": "Ge2–Ge3", "group": "GeH₃", "length_ang": 2.441, "bond_order": 0.97, "charge": 0.29, "angle_from_the_leaving_atom": 88}, {"atoms": "Ge2–Ge4", "group": "GeH₃", "length_ang": 2.443, "bond_order": 0.97, "charge": 0.29, "angle_from_the_leaving_atom": 91}, {"atoms": "Ge2–F6", "group": "F", "length_ang": 2.066, "bond_order": 0.31, "charge": -0.63, "hydrogen_bonds_accepted": 2, "angle_from_the_leaving_atom": 176}], "other_changing_bonds": [{"atoms": "H5–H21", "length_ang": 0.982, "bond_order": 0.46}, {"atoms": "F7–H21", "length_ang": 1.2, "bond_order": 0.35}]}, {"point": "the products' complex", "molecules": "Ge₄H₉F + F⁻ + NH₄⁺ + H₂ + 3 H₂O", "free_energy_at_25_C_kJ_per_mol": {"ωB97M-V": 16.6, "PBE0-D3(BJ)": 33.5, "r²SCAN-D4": 20.5, "LC-ωPBE-D3(BJ)": 23.0, "ωB97M-V in C-PCM": 28.3}, "energy_without_thermal_terms_by_ωB97M-V_kJ_per_mol": -18.0, "centre": "Ge2", "centre's_charge": 0.5, "centre's_neighbours": [{"atoms": "Ge2–H5", "group": "H₂, which leaves", "length_ang": 3.339, "bond_order": 0, "charge": -0.01}, {"atoms": "Ge2–Ge1", "group": "GeH₃", "length_ang": 2.441, "bond_order": 0.96, "charge": 0.28}, {"atoms": "Ge2–Ge3", "group": "GeH₃", "length_ang": 2.438, "bond_order": 0.96, "charge": 0.28}, {"atoms": "Ge2–Ge4", "group": "GeH₃", "length_ang": 2.443, "bond_order": 0.96, "charge": 0.27}, {"atoms": "Ge2–F7", "group": "F", "length_ang": 1.882, "bond_order": 0.49, "charge": -0.66, "hydrogen_bonds_accepted": 0}]}], "barrier": {"at_25_C_kJ_per_mol": {"ωB97M-V": 132.8, "PBE0-D3(BJ)": 132.7, "r²SCAN-D4": 121.2, "LC-ωPBE-D3(BJ)": 135.9, "ωB97M-V in C-PCM": 147.2}, "range_over_the_methods_kJ_per_mol": 26.0, "that_range_as_percent_of_ωB97M-V's_barrier": 20, "by_ωB97M-V_it_runs": "from the separate reactants to saddle 1", "its_parts_by_ωB97M-V_kJ_per_mol": {"energy_in_a_vacuum": 114.5, "the_continuum": -31.5, "zero_point_energy": -1.9, "thermal_enthalpy": 3.9, "minus_T_times_entropy": 47.7}, "the_same_rise_by_the_structures'_B3LYP-D4_kJ_per_mol": 133.2}, "rates": [{"celsius": 25, "barrier_by_ωB97M-V_kJ_per_mol": 132.8, "log10_of_the_rate_per_second_with_1_mol_per_L_of_etchant_with_its_parts_together": {"ωB97M-V": -10.5, "PBE0-D3(BJ)": -10.5, "r²SCAN-D4": -8.4, "LC-ωPBE-D3(BJ)": -11.0, "ωB97M-V in C-PCM": -13.0}}, {"celsius": 80, "barrier_by_ωB97M-V_kJ_per_mol": 142.2, "log10_of_the_rate_per_second_with_1_mol_per_L_of_etchant_with_its_parts_together": {"ωB97M-V": -8.2, "PBE0-D3(BJ)": -8.2, "r²SCAN-D4": -6.5, "LC-ωPBE-D3(BJ)": -8.6, "ωB97M-V in C-PCM": -10.3}}], "net_reaction": {"about": "That bond's reaction with the neutral reagent, between separate molecules in the continuum with no explicit water, each at 1 mol/L but for water, which is pure. Against eight measured equilibria, ωB97M-V's net reactions are 28 kJ/mol (109%) too favourable for the four in which HF replaces a borate's OH, and 6 (47%) off on average for the rest. Against the NBS tables (Wagman et al., J. Phys. Chem. Ref. Data 11, Suppl. 2, 1982), ωB97M-V in SMD hydrates a lone HF 14 kJ/mol (43%) too weakly, and a water 4 kJ/mol (16%) too strongly, which by itself makes the side with HF too high.", "smiles": "F + [GeH3][GeH]([GeH3])[GeH3] >> [F][Ge]([GeH3])([GeH3])[GeH3] + [H][H]", "free_energy_at_25_C_kJ_per_mol": {"ωB97M-V": -24.2, "PBE0-D3(BJ)": -15.7, "r²SCAN-D4": -29.7, "LC-ωPBE-D3(BJ)": -18.0, "CCSD(T)": -15.6, "ωB97M-V in C-PCM": -21.1}, "energy_without_thermal_terms_by_ωB97M-V_kJ_per_mol": -18.2}, "starts_in_the_search": 11133, "series": ["Ge–H, with H or GeH₃ on the centre, in which what changes is the number of GeH₃ groups on the centre", "Ge–H, with OH or GeH₃ on the centre, in which what changes is the number of GeH₃ groups on the centre", "Ge–H, with F or GeH₃ on the centre, in which what changes is the number of GeH₃ groups on the centre", "Ge–H, with SiH₃ or GeH₃ on the centre, in which what changes is the number of GeH₃ groups on the centre", "M–H with three M′H₃ groups, in which what changes is the elements M and M′", "Ge(GeH₃)₃–H with each etchant"], "structures_ang": {"the separate cluster": ["Ge -1.952 -0.707 1.010", "Ge -0.328 0.468 -0.377", "Ge 1.312 1.591 1.034", "Ge 0.790 -1.099 -1.873", "H -2.678 0.264 1.966", "H -1.239 -1.776 1.866", "H -3.017 -1.417 0.147", "H -1.069 1.530 -1.226", "H 0.633 2.601 1.985", "H 2.067 0.556 1.895", "H 2.350 2.356 0.183", "H 1.827 -0.380 -2.762", "H 1.528 -2.177 -1.052", "H -0.224 -1.810 -2.795"], "the reactants' complex": ["Ge 0.386 2.516 1.065", "Ge 0.080 0.123 1.405", "Ge 2.135 -0.892 2.228", "Ge -1.797 -0.264 2.908", "H -0.258 -0.538 0.057", "F -0.779 -1.956 -2.493", "F -2.687 -1.623 -1.241", "N -0.209 0.743 -2.570", "O -2.618 1.121 -1.008", "O 2.417 0.362 -1.518", "O 1.649 -2.288 -1.402", "H -0.902 3.178 0.529", "H 1.525 2.801 0.063", "H 0.748 3.198 2.402", "H 2.324 -0.631 3.738", "H 2.116 -2.420 2.001", "H 3.364 -0.319 1.488", "H -3.085 0.369 2.338", "H -1.530 0.363 4.293", "H -2.056 -1.774 3.109", "H -1.808 -1.801 -1.810", "H -0.958 1.103 -1.946", "H -0.407 -0.268 -2.730", "H 2.546 0.697 -0.617", "H -0.215 1.254 -3.457", "H -2.481 1.376 -0.083", "H -2.720 0.145 -0.988", "H 0.731 0.810 -2.123", "H 2.216 -0.600 -1.406", "H 1.546 -2.567 -0.479", "H 0.728 -2.218 -1.753"], "saddle 1": ["Ge -2.743 2.410 0.067", "Ge -0.877 0.837 0.140", "Ge -1.074 -1.208 -1.180", "Ge 0.900 1.312 1.748", "H -1.934 -0.030 1.519", "F 0.138 1.806 -1.376", "F -1.020 -1.606 2.718", "N 1.290 -2.665 1.781", "O -1.347 1.706 -3.610", "O 2.606 0.854 -1.424", "O 2.437 -1.751 -0.608", "H -4.012 1.698 -0.447", "H -3.031 2.951 1.483", "H -2.432 3.600 -0.863", "H -0.127 -1.178 -2.395", "H -0.777 -2.462 -0.339", "H -2.527 -1.308 -1.694", "H 0.276 1.588 3.131", "H 1.902 0.152 1.883", "H 1.668 2.569 1.291", "H -1.502 -0.737 2.046", "H 1.645 -2.245 0.887", "H 1.125 -3.667 1.638", "H 0.398 -2.210 2.097", "H 2.002 -2.552 2.510", "H -1.488 0.760 -3.765", "H -0.786 1.739 -2.801", "H 1.700 1.251 -1.430", "H 3.101 1.379 -0.776", "H 2.008 -2.198 -1.353", "H 2.479 -0.798 -0.879"], "the products' complex": ["Ge 0.538 1.317 2.722", "Ge -0.132 1.770 0.419", "Ge -2.506 1.624 -0.120", "Ge 1.471 1.186 -1.330", "H -0.903 3.009 -2.584", "F -0.499 -0.678 0.479", "F 0.088 3.639 0.409", "N 1.714 -2.112 0.749", "O -0.978 -1.876 -1.804", "O -1.961 -1.667 2.445", "O 1.526 -2.992 -1.943", "H 1.160 2.580 3.358", "H -0.679 0.899 3.574", "H 1.580 0.182 2.776", "H -3.103 3.033 -0.336", "H -2.715 0.804 -1.408", "H -3.274 0.940 1.028", "H 0.774 0.467 -2.502", "H 2.573 0.260 -0.776", "H 2.143 2.466 -1.870", "H -1.066 3.502 -3.141", "H 1.620 -2.863 1.440", "H 0.847 -1.509 0.741", "H 1.819 -2.515 -0.209", "H 2.533 -1.542 0.980", "H -1.117 -1.189 -2.472", "H -0.851 -1.379 -0.953", "H -1.870 -1.024 3.164", "H -1.430 -1.279 1.707", "H 2.077 -2.467 -2.544", "H 0.624 -2.586 -2.001"]}, "run_times": ["search by a learned potential (OrbMol-v2) plus a model of solvation (31 atoms): 1,096 s on 32 vCPUs (AMD EPYC).", "convergence of saddles, with the descents to their ends, by B3LYP-D4 in C-PCM water, in PySCF (31 atoms): 2,327 s on 16 vCPUs (Intel Xeon).", "relaxation of the lowest candidates by B3LYP-D4 in C-PCM water, in PySCF, 2 runs (31 atoms): 668 to 1,660 s each on 16 vCPUs (AMD EPYC).", "vibrations by B3LYP-D4 in C-PCM water, in PySCF, 3 runs (31 atoms): 1,169 to 1,518 s each on 32 vCPUs (AMD EPYC, Intel Xeon).", "search by a learned potential (OrbMol-v2) plus a model of solvation, 3 runs (14 to 17 atoms): 23 to 483 s each on 16 vCPUs (AMD EPYC).", "relaxation of the lowest candidates by B3LYP-D4 in C-PCM water, in PySCF, 2 runs (14 atoms): 34 to 65 s each on 8 vCPUs (AMD EPYC, Intel Xeon).", "vibrations by B3LYP-D4 in C-PCM water, in PySCF, 3 runs (14 to 17 atoms): 161 to 234 s each on 16 vCPUs (AMD EPYC, Intel Xeon).", "relaxation of the lowest candidates by B3LYP-D4 in C-PCM water, in PySCF, 3 runs (2 to 17 atoms): 12 to 150 s each on 4 vCPUs (AMD EPYC).", "search by a learned potential (OrbMol-v2) plus a model of solvation, 2 runs (2 atoms): 11 to 13 s each on 4 vCPUs (AMD EPYC).", "vibrations by B3LYP-D4 in C-PCM water, in PySCF, 2 runs (2 atoms): 4 to 7 s each on 4 vCPUs (AMD EPYC).", "def2-TZVPD single points in PySCF, in four functionals in SMD water, and in ωB97M-V also in C-PCM and a vacuum, 3 runs (31 atoms): 897 to 1,121 s each on 8 vCPUs (AMD EPYC).", "def2-TZVPD single points in PySCF, in four functionals in SMD water, and in ωB97M-V also in C-PCM and a vacuum, 5 runs (2 to 17 atoms): 5 to 223 s each on 4 vCPUs (AMD EPYC)."]}